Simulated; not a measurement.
{"formula": "BaIrZn3", "space_group": "Imma", "property": "orbital make-up of the electronic states", "method": {"name": "r²SCAN, with Löwdin's projections of the states", "program": "our DFT code", "known_error": "In our tests on 61 crystals, our DFT code and VASP agreed within 0.05 eV on a centre and 1 point on a share nine times in ten, but another choice of orbitals often changes a share by 10 to 60% of itself, and typically moves a centre by 0.1 eV, or by 0.3 for an early metal's d and 0.7 for a metal's p."}, "notes": ["Our DFT code projects the states on free atoms' orbitals, made orthogonal by Löwdin's method, and our own script averages over energy, so counts and shares are approximate.", "A shell's centre is the mean energy of the middle 80% of its filled states, over all its element's atoms, and its marks are the means around their 10% and 90% points. Its count includes its share of the bonds, so a formally empty shell has one too.", "In our tests against measurement (in arXiv:1505.05245 and arXiv:2007.11150), r²SCAN put the d states of Zn and Cd 1.6 to 3.2 eV too high.", "Energies are from the Fermi level, and states are counted down to −12 eV, or −17 for Ba 5p and Zn 3d. A shell may have gaps between its marks, so its centre is a mean and needn't be a level. Weight in a distant band can pull a mark far out, and the centre too.", "Densities of states are of both spins, and are converged to about 5%, except beside narrow peaks and in dips. Those at the Fermi level are averaged over about 0.1 eV, so beside a steep edge they take in its tail.", "The empty d shell of Ba is projected on for the shares, and not for the counts.", "The d shell of Ba is wide enough to take in part of the neighbours' states, so its weight at the Fermi level can be too high.", "These states are calculated without spin–orbit coupling, which would split Ba 5p and Ir 5d."], "caution": "Some of these results are doubtful; see the notes after them.", "structure": {"cell": {"a": 6.695, "b": 9.573, "c": 7.018}, "sites": [["Ba", "4e", 0, 0.25, 0.4223], ["Ir", "4a", 0, 0, 0], ["Zn", "4e", 0, 0.25, 0.9327], ["Zn", "8g", 0.25, 0.5375, 0.25]], "relaxed_in": "r²SCAN", "starting_structure": "a calculated one from the Open Quantum Materials Database"}, "values": {"filled_shells": {"Ba 5p": {"electrons_per_atom": 6.0, "centre_eV": -14.09, "lower_mark_eV": -14.3, "upper_mark_eV": -13.9}, "Ir 5d": {"electrons_per_atom": 8.7, "centre_eV": -2.48, "lower_mark_eV": -4.8, "upper_mark_eV": -1.5}, "Zn 3d": {"electrons_per_atom": 10.0, "centre_eV": -7.1, "lower_mark_eV": -7.4, "upper_mark_eV": -6.8}}, "states_at_the_fermi_level_per_eV_per_atom": 0.37, "mean_states_per_eV_per_atom_in_ranges_from_the_fermi_level": {"−1.5 to 0 eV": 0.32, "−0.3 to 0 eV": 0.4, "0 to 0.3 eV": 0.31, "0 to 1.5 eV": 0.4}, "shares_at_the_fermi_level_percent": {"Ba 5d": 40, "Ir 5d": 13, "Zn 3d": 2, "the rest": 46}, "states_at_the_fermi_level_per_eV_per_atom_of_its_element": {"Ba 5d": 0.74, "Ir 5d": 0.23, "Zn 3d": 0.01}}, "ground_state": {"method": "r²SCAN", "program": "our DFT code", "energy_above_hull_meV_per_atom": 0, "magnetic_order": "none"}, "notes_on_the_results": {"notes": ["Within 1.5 eV of the Fermi level the density of states, per eV and atom and averaged over about 0.1 eV, is highest (0.65) at +0.85 eV. It stays above half of that from +0.43 to +1.28 eV. Within 1.5 eV of the Fermi level it is lowest (0.13) at −1.25 eV.", "The rest of the states lies in shells that aren't named, such as most elements' outer s, or in no orbital, as between the atoms. At the Fermi level it is so large that the named shells are a poor description. Most metals' empty p shells aren't projected on, so their neighbours' counts and shares take in part of that weight."]}, "run_times": {"this_property": ["Our DFT code, r²SCAN single point with density of states, 2 runs (10 atoms, 7×7×7 k-mesh, 12×12×12 k-mesh for the density of states): 29 to 33 s each on 16 vCPUs (AMD EPYC).", "Of these, the runs added for the analysis of the shells (methods run: r²SCAN) used 7.7 vCPU-minutes.", "Of these, the runs added for the analysis of the Fermi level (methods run: r²SCAN) used 8.8 vCPU-minutes.", "A calculation may also rest on runs that weren't added for it."]}}